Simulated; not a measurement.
{"formula": "Ba2Pd4AgSb3", "space_group": "P-4m2", "property": "plasma frequency and Fermi velocity", "method": {"name": "r²SCAN", "program": "The DFT code and BoltzTraP2 26.3.1", "known_error": "In our tests on 28 metals, its plasma frequencies missed the measured ones by 13% in the median and were mostly too high, most of all in the magnets Fe and FeSn, at 1.7 and 2.6 times the measured."}, "notes": ["BoltzTraP2 interpolated the bands from 228 irreducible k-points. The sums over the Fermi surface are at 300 K, without spin–orbit coupling. The plasma frequency is Drude's, unscreened. All electrons are taken to have one mean free path λ, which isn't calculated. Correlations that make electrons heavier are left out."], "structure": {"cell": {"a": 4.735, "c": 10.688}, "sites": [["Ba", "2g", 0, 0.5, 0.2516], ["Pd", "1a", 0, 0, 0], ["Pd", "1b", 0.5, 0.5, 0], ["Pd", "2g", 0, 0.5, 0.6256], ["Ag", "1c", 0.5, 0.5, 0.5], ["Sb", "1d", 0, 0, 0.5], ["Sb", "2g", 0, 0.5, 0.8763]], "relaxed_in": "r²SCAN", "starting_structure": "a calculated one from the Alexandria database"}, "values": {"plasma_frequency_eV": 3.88, "rms_fermi_velocity_1e5_m_per_s": 5.35, "resistivity_times_mean_free_path_1e-16_ohm_m2": 18.6, "lowest_plasma_frequency_eV": 2.95, "highest_plasma_frequency_eV": 4.27, "resistivity_times_mean_free_path_along_best_axis_1e-16_ohm_m2": 15.1, "resistivity_times_mean_free_path_along_worst_axis_1e-16_ohm_m2": 34.4}, "ground_state": {"method": "r²SCAN", "program": "dft", "energy_above_hull_meV_per_atom": 0, "magnetic_order": "none"}, "notes_on_the_results": {"notes": ["The plasma frequency is 4.27 eV in the ab plane and 2.95 along c, with a root mean square of 3.88. On their own k-mesh, these sums have 0.48 states per eV and atom at the Fermi level.", "The resistivity times λ is 15.1 × 10⁻¹⁶ Ω m² in the ab plane and 34.4 along c, with a harmonic mean of 18.6."]}, "run_times": {"this_property": ["r²SCAN single point with band energies (10 atoms, 196 k-points, bands at 40 k-points): 34 s on 4 vCPUs (AMD EPYC).", "r²SCAN single point with band energies, 4 runs (10 atoms, 196 k-points): from 13 s (bands at 98 k-points) to 54 s (bands at 320 k-points) on 16 vCPUs (AMD EPYC), summing to 2.3 min.", "BoltzTraP2, band interpolation and Boltzmann transport, 3 runs (10 atoms, 7 bands): from 4 s (40 irreducible k-points) to 5 s (98 irreducible k-points) on 4 vCPUs (Intel Xeon), summing to 13 s.", "Together these used 40 vCPU-minutes."]}}